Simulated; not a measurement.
{"formula": "Sr2MnTeO6", "space_group": "I4/m", "property": "altermagnetism and spin splitting", "method": {"name": "r²SCAN+U (U = 1.7 eV on Mn)", "program": "dft", "known_error": "Its classing of a given order agreed with a second analysis for all 137 antiferromagnets in our tests, so it is as sure as the calculated order and structure."}, "notes": ["The values leave out spin–orbit coupling.", "The remaining notes are on the crystal's structure and ground state.", "In our tests on oxides of divalent Mn or Ni, the gap in r²SCAN with a U was mostly too narrow, by up to 1.8 eV.", "r²SCAN+U can choose the wrong magnetic order, or give one to a crystal that really has none."], "structure": {"cell": {"a": 5.651, "c": 8.146}, "sites": [["Sr", "4d", 0, 0.5, 0.25], ["Mn", "2a", 0, 0, 0], ["Te", "2b", 0, 0, 0.5], ["O", "4e", 0, 0, 0.2627], ["O", "8h", 0.2168, 0.3093, 0]], "relaxed_in": "r²SCAN+U (U = 1.7 eV on Mn)", "starting_structure": "a calculated one from the Open Quantum Materials Database"}, "values": {"is_altermagnet": false, "largest_spin_moment_within_a_sphere_μB": 4.18}, "ground_state": {"method": "r²SCAN+U", "program": "dft", "energy_above_hull_meV_per_atom": 0, "magnetic_order": "antiferromagnetic"}, "notes_on_the_results": {"notes": ["In the calculated order, spins are parallel out to 5.65 Å, and opposed in all of the Mn–Mn pairs at 5.71 Å and in none at 7.99 Å. The real crystal's pattern can be another.", "It isn't an altermagnet, since a translation takes one spin's atoms to the other's, which makes the two spins' bands the same at every k-point. None of the orders that were searched is one."]}}